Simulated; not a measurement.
{"formula": "PdAg12Au3", "space_group": "P4/mmm", "property": "plasma frequency and Fermi velocity", "method": {"name": "r²SCAN", "program": "The DFT code and BoltzTraP2 26.3.1", "known_error": "In our tests on 28 metals, its plasma frequencies missed the measured ones by 13% in the median and were mostly too high, most of all in the magnets Fe and FeSn, at 1.7 and 2.6 times the measured."}, "notes": ["BoltzTraP2 interpolated the bands from 3312 irreducible k-points. The sums over the Fermi surface are at 300 K, without spin–orbit coupling. The plasma frequency is Drude's, unscreened. All electrons are taken to have one mean free path λ, which isn't calculated. Correlations that make electrons heavier are left out."], "values": {"plasma_frequency_eV": 6.93, "rms_fermi_velocity_1e5_m_per_s": 11.2, "resistivity_times_mean_free_path_1e-16_ohm_m2": 12.3, "lowest_plasma_frequency_eV": 6.92, "highest_plasma_frequency_eV": 6.95, "resistivity_times_mean_free_path_along_best_axis_1e-16_ohm_m2": 12.2, "resistivity_times_mean_free_path_along_worst_axis_1e-16_ohm_m2": 12.4}, "structure": {"cell": {"a": 4.095, "c": 16.343}, "sites": [["Pd", "1a", 0, 0, 0], ["Ag", "1c", 0.5, 0.5, 0], ["Ag", "1d", 0.5, 0.5, 0.5], ["Ag", "2h", 0.5, 0.5, 0.2478], ["Ag", "4i", 0, 0.5, 0.1217], ["Ag", "4i", 0, 0.5, 0.3739], ["Au", "1b", 0, 0, 0.5], ["Au", "2g", 0, 0, 0.2476]], "relaxed_in": "r²SCAN", "starting_structure": "a calculated one from the Alexandria database"}, "ground_state": {"method": "r²SCAN", "program": "dft", "energy_above_hull_meV_per_atom": 2, "magnetic_order": "none"}, "notes_on_the_results": {"notes": ["The plasma frequency is 6.92 eV in the ab plane and 6.95 along c, with a root mean square of 6.93. On their own k-mesh, these sums have 0.25 states per eV and atom at the Fermi level.", "The resistivity times λ is 12.4 × 10⁻¹⁶ Ω m² in the ab plane and 12.2 along c, with a harmonic mean of 12.3."]}, "run_times": {"this_property": ["r²SCAN single point with band energies, 19 runs (16 atoms, 196 k-points): from 8 s (bands at 40 k-points) to 98 s (bands at 320 k-points) on 16 vCPUs, summing to 14 min.", "BoltzTraP2, band interpolation and Boltzmann transport, 5 runs (16 atoms, 12 bands): from 19 s (198 irreducible k-points) to 32 s (1,248 irreducible k-points) on 4 vCPUs (Intel Xeon), summing to 1.9 min.", "BoltzTraP2, band interpolation and Boltzmann transport (16 atoms, 12 bands, 3,312 irreducible k-points): 61 s on 32 vCPUs (Intel Xeon).", "Together these used 4.3 vCPU-hours."]}}